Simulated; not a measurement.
{"property": "capture of carriers at a defect's level", "host": "bixbyite In₂O₃", "formula": "In2O3", "space_group": "Ia-3", "defect": "Mg on a site of In next to an interstitial F", "symbol": "Mg_In–F_i", "level": "(0/-1)", "lies_on": "site 1 of In's 2 kinds (6 O at a mean 2.18 Å in the crystal)", "series": ["Capture at the levels of Mg_In–F_i in bixbyite In₂O₃", "Capture at the (0/-1) level of Mg_In in bixbyite In₂O₃, alone and with a neighbouring defect", "Capture at the (0/-1) level of F_i in bixbyite In₂O₃, alone and with a neighbouring defect"], "method": "Every value is calculated by DFT, and not measured, in our plane-wave PAW DFT code. Each is under its method's name: the screened hybrid HSE06; DD-r²SCAN, which is r²SCAN with a share of 1/ε∞ = 0.232 of unscreened exact exchange; the middle-range hybrid HISS; or plain r²SCAN, whose gap is too narrow. The cell has 160 sites, on r²SCAN's lattice, with one mean-value k-point and smooth cutoffs centred on 510 eV (HSE06 and HISS) and 570 eV (DD-r²SCAN and r²SCAN). Each charge's start came from a search of many sites, shapes and spins in r²SCAN and HSE06, on an earlier build. HSE06 relaxed those starts. To find two states that a downhill path joins, one charge's structure is then given the other charge and relaxed. Each method relaxed both states at those spins, and followed each along the line through the minima, with closed shells kept unpolarised. Lower electronic states were searched for at both minima's structures, and not at the other points. The points take a looser SCF tolerance than the default, which moved a test's energy by under 0.2 meV. Where the carrier leaves its orbital on the defect, the difference of the two curves is extended as a straight line. Levels have Kumagai and Oba's correction (Phys. Rev. B 89, 195205), and count from that method's own band edges. The ions beyond the cell are added, as a second vibration that a point charge displaces, to the relaxation energies, Huang–Rhys factors, light, barriers and cross-sections. Cross-sections follow Alkauskas, Yan and Van de Walle (Phys. Rev. B 90, 075202), on each method's anharmonic curves. All take HSE06's electron–phonon coupling with the bands within 26 meV of the edge, uncorrected for the cell's charge, and a point charge's Sommerfeld factor at HSE06's harmonic mean mass. That analysis is by our own code. There is no spin–orbit coupling, dispersion term, vibrational entropy or narrowing of the gap by vibrations.", "lab_check": {"result": "This kind missed most of the marks that were set before it was compared with measurements. Only its levels passed. The figures are HSE06's, mostly for Si, Ge and GaN, and no gate oxide or silicon nitride was checked.", "levels": "Passed in HSE06 and DD-r²SCAN, and missed in the other two. 55 of 57 were found, and missed by 0.13 eV on average (10% of the gap), and by up to 0.67. DD-r²SCAN's missed by 0.13, HISS's by 0.18 and r²SCAN's by 0.28. Differences within a host missed by 0.14 eV, which is 90% of their mean size, though those over 0.2 eV had the right sign in 93% of pairs. The only three in oxides (Ga₂O₃ and ZnO) were all about 0.4 eV too shallow (34 to 71% of their depth). HSE06's gaps of GaN and AlN are 8% too narrow, and the other hybrids' 5 to 16% too wide. Oxides' gaps may be further off.", "relaxation_energies": "Missed. 20 were too large by 0.17 eV on average (53% of the measured mean), as an offset and not a factor, and the other hybrids' were larger still. In GaN about 0.07 eV of that comes from how the measured ones are defined. Changes within a host were good to 28%, and those over 0.1 eV had the right sign in 96% of pairs. Ten phonon energies were 37% too low, largely as they leave out the ions beyond the cell.", "light": "Missed. All 16 energies were too low, by 0.45 eV on average (17%; DD-r²SCAN's missed by 12% and HISS's by 11%) and by up to 1.3 in ZnO, though changes over 0.2 eV within a host all had the right sign. Ten widths in GaN were within 11% on average, but their order was unreliable.", "cross_sections": "Missed badly. 30 of 44 got a value. The 16 that release under three times their relaxation energy were off by a median factor of 10, and by up to 10⁵. The other 14 were off by a median factor of about 6,000, and by up to 10¹⁰ or more, nearly all too low, as were all 7 at attractive centres.", "barriers": "Missed. The cross-sections' own had a value for only 11, which missed by 0.02 eV on average, or as much as their size. Of the 16 classical barriers on the curves, 8 were under 0.1 eV, and the rest were 0.12 to 2.3 eV. So a high barrier or a small cross-section here doesn't show that the real capture is slow."}, "known_error": "A random sample, of 69 levels of 25 defects, was repeated in HSE06 in a cell about twice as large, at one k-point. In gaps over 2 eV the levels moved by 0.3% of the gap on average, the relaxation energies by 1.5% of their mean and the barriers by 5% of theirs. In narrower gaps those were 1.3%, 7% and 27%, the last mostly in a few cases. Cross-sections typically moved under twofold, but at worst by over 10⁵ (in Ge). By the later, fuller set of those repeats, about one in nine distances between the minima, and one in seven Huang–Rhys factors, moved by 10% or more. Searching 26 crossings in all coordinates changed their barriers by about 20% of their mean, and lowered 5 by over 0.1 eV. In a small cell, VASP's HSE06 repeated 172 sums of the two relaxation energies to 0.3% of their mean in the wider gaps, and to 0.5% in the narrower. In one more it ended in another electronic state, and was 55% higher. A barrier that rests on an extended curve is rough. Searching 61 defects again, with three times the random moves, found a lower state at 7 of their 183 stable charges (4%).", "definitions": "Q is the mass-weighted distance along the straight line from the higher charge's minimum (x = 0) to the lower's (x = 1). A charge's relaxation energy is its energy at the other's structure above its own minimum. Its phonon energy is from the cell's curvature along Q about that minimum, and its Huang–Rhys factor counts the phonons in its relaxation. A barrier on the curves is the least classical energy at which the two states meet, with the carrier at its band's edge. Tunnelling or a crossing off the line can make a real activation energy far lower, and a repulsive centre's field adds to it. Marcus's is (released − λ)²/4λ, for the mean relaxation energy λ, where the two are within twofold. A capture is inverted if it releases more than the final charge's relaxation energy. Light's energies are vertical ones, between the level and that band's edge. They're given where they lie in the gap and both charges keep the carrier on the defect, and don't show that it glows. A width is at half height, for a Gaussian. It takes one vibration along the line for all those in the cell, and so is narrower than they would give wherever soft and stiff ones both take part. A cross-section is for direct capture by many phonons alone, into one final structure, and is the coefficient over √(3kT/m), with the density-of-states mass. It leaves out capture through excited or hydrogen-like states, other vibrations, Auger capture and light, so a real one can be far larger. The carrier is taken to be in its band, though many oxides trap holes by themselves. A host's atom between the sites, with an empty site beside it, has sometimes just swung aside by about 1 Å, with its bonds whole. A small v is a vacancy.", "notes_with_values_in_HSE06_unless_they_name_another_method": ["In this host HSE06 traps a hole with no defect, about 0.12 eV from its band's edge. So a defect binds one only by as much as its level is deeper than that.", "Some of these results are doubtful; see the notes after them."], "band_gap_eV": {"HSE06": 2.6, "DD-r²SCAN": 3.52, "HISS": 3.55, "r²SCAN": 1.67}, "level_above_valence_band_eV": {"HSE06": 0.7, "DD-r²SCAN": 1.21, "HISS": 1.15, "r²SCAN": 0.24}, "distance_between_the_minima_u½Å": {"HSE06": 3.24, "DD-r²SCAN": 3.45, "HISS": 3.54, "r²SCAN": 2.53}, "longest_move_of_an_atom_Å": {"HSE06": 0.22, "DD-r²SCAN": 0.2, "HISS": 0.22, "r²SCAN": 0.3}, "part_of_each_relaxation_energy_from_ions_beyond_the_cell_eV": 0.22, "states": [{"charge": 0, "net_spin_μB": 2, "structure_in_HSE06": "One Mg lies on a 6-fold site of In, with 6 O at 1.99 to 2.50 Å. One F lies between the sites, with 3 In at 2.11 to 2.66 Å and 4 O at 2.36 to 2.72 Å. Those two atoms are 3.81 Å apart. Of the host's other atoms, these have drawn apart: O–In from 2.21 to 3.13 Å.", "relaxation_is_a_rough_one_from_an_extended_curve_in": "HSE06, DD-r²SCAN, HISS and r²SCAN", "relaxation_energy_eV": {"HSE06": 0.81, "DD-r²SCAN": 1.05, "HISS": 1.23, "r²SCAN": 0.53}, "phonon_energy_meV": {"HSE06": 24, "DD-r²SCAN": 26, "HISS": 27, "r²SCAN": 21}, "Huang_Rhys_factor": {"HSE06": 27.0, "DD-r²SCAN": 35.0, "HISS": 41.0, "r²SCAN": 18.0}}, {"charge": -1, "net_spin_μB": 1, "structure_in_HSE06": "One Mg lies on a 6-fold site of In, with 6 O at 2.01 to 2.20 Å. One F lies between the sites, with 3 In at 2.13 to 2.55 Å and 5 O at 2.34 to 2.75 Å. Those two atoms are 3.87 Å apart. Of the host's other atoms, these have drawn apart: O–In from 2.21 to 3.12 Å.", "relaxation_energy_eV": {"HSE06": 1.19, "DD-r²SCAN": 1.33, "HISS": 1.45, "r²SCAN": 0.97}, "phonon_energy_meV": {"HSE06": 29, "DD-r²SCAN": 29, "HISS": 31, "r²SCAN": 31}, "Huang_Rhys_factor": {"HSE06": 37.0, "DD-r²SCAN": 41.0, "HISS": 43.0, "r²SCAN": 27.0}}], "electron_capture": {"reaction": "Mg_In–F_i(0) + e⁻ → Mg_In–F_i(-1)", "centre": "neutral", "energy_released_eV": {"HSE06": 1.91, "DD-r²SCAN": 2.31, "HISS": 2.4, "r²SCAN": 1.43}, "barrier_rests_on_an_extended_curve_in": "r²SCAN", "barrier_on_the_curves_eV": {"HSE06": 0.09, "r²SCAN": 0.03}, "Marcus's_barrier_eV": {"HSE06": 0.21, "DD-r²SCAN": 0.26, "HISS": 0.21, "r²SCAN": 0.16}, "emitted_light_eV": {"HSE06": 0.72, "DD-r²SCAN": 0.98, "HISS": 0.95, "r²SCAN": 0.47}, "its_width_at_0_K_eV": {"HSE06": 0.49, "DD-r²SCAN": 0.51, "HISS": 0.52}, "direct_multiphonon_cross_section_at_300_K_cm²": {"HSE06": 1e-16, "DD-r²SCAN": 1.5e-17, "HISS": 2.2e-17, "r²SCAN": 2.8e-16}, "its_range_among_the_hybrids_in_decades": 0.8, "in_HSE06": {"coupling_eV_per_u½Å": 0.047, "coupling_taken_at": "Mg_In–F_i(0)", "Sommerfeld_factor_at_300_K": 1.0, "coefficient_at_300_K_cm³_per_s": 2.6e-09, "cross_section_cm²": {"150 K": 3.7e-17, "450 K": 1.8e-16}, "its_activation_energy_near_300_K_eV": 0.04}}, "hole_capture": {"reaction": "Mg_In–F_i(-1) + h⁺ → Mg_In–F_i(0)", "centre": "attractive", "energy_released_eV": {"HSE06": 0.7, "DD-r²SCAN": 1.21, "HISS": 1.15, "r²SCAN": 0.24}, "barrier_rests_on_an_extended_curve_in": "HSE06, DD-r²SCAN, HISS and r²SCAN", "barrier_on_the_curves_eV": {"HSE06": 0.01, "DD-r²SCAN": 0.01, "HISS": 0.0, "r²SCAN": 0.05}, "Marcus's_barrier_eV": {"HSE06": 0.02, "DD-r²SCAN": 0.0, "HISS": 0.01, "r²SCAN": 0.09}, "absorbed_light_that_frees_the_carrier_eV": {"HSE06": 1.89, "DD-r²SCAN": 2.54, "HISS": 2.6, "r²SCAN": 1.2}, "doubts_on_the_cross_section": "A value over 8.5e-15 cm² passes what s-wave scattering allows at 300 K, so it only shows that the capture is very fast.", "direct_multiphonon_cross_section_at_300_K_cm²": {"HSE06": 9e-14, "DD-r²SCAN": 9e-14, "HISS": 9.4e-14, "r²SCAN": 1.3e-14}, "its_range_among_the_hybrids_in_decades": 0.0, "in_HSE06": {"coupling_eV_per_u½Å": 0.0064, "coupling_taken_at": "Mg_In–F_i(0)", "Sommerfeld_factor_at_300_K": 33.0, "coefficient_at_300_K_cm³_per_s": 4.7e-07, "cross_section_cm²": {"150 K": 2.1e-13, "450 K": 5.3e-14}, "its_activation_energy_near_300_K_eV": -0.03}}, "agreement_between_methods": {"the_level_lies": {"in the gap's lower half": "HSE06, DD-r²SCAN, HISS and r²SCAN"}, "the_lower_barrier_on_the_curves_is": {"the hole's": "HSE06, DD-r²SCAN and HISS", "neither, within 0.05 eV or both too high": "r²SCAN"}, "the_electron's_capture_is": {"inverted": "HSE06, DD-r²SCAN, HISS and r²SCAN"}, "the_hole's_capture_is": {"not inverted": "HSE06, HISS and r²SCAN", "inverted": "DD-r²SCAN"}, "range_of_λ_among_the_hybrids_as_percent_of_its_mean": 29}, "atoms_in_HSE06": {"orbital_that_takes_the_carrier": "By Löwdin's projections at x = 0.5 and one k-point, which can make like atoms differ, it has 49% on O6 (mostly p), 19% on O11 (mostly p) and 12% on O1 (mostly p), and 6% on the half of the atoms that is furthest from the defect.", "bonds_and_near_distances_that_change_most_Å_from_0_to_-1": ["O6–Mg1 2.505 → 2.203", "O6–O11 2.55 → 2.80", "O1–In2 2.334 → 2.184", "O1–O6 2.51 → 2.65", "O3–Mg1 2.032 → 2.168", "In4–O6 2.286 → 2.178", "In5–O11 2.263 → 2.172", "In4–O10 2.173 → 2.242"], "columns": "atom | place at x = 0, in Å from the defect's middle | move to x = 1, in Å | moments at x = 0 and 1, in μB | Bader charges likewise", "nearest_atoms": ["Mg1 | -0.88 1.43 0.90 | 0.13 0.09 -0.09 | 0.01 0.01 | 1.75 1.76", "F1 | 0.88 -1.43 -0.90 | 0.01 -0.12 0.01 | 0.05 0.05 | -0.79 -0.80", "O1 | -0.26 0.63 -0.82 | -0.08 -0.20 -0.02 | 0.90 0.82 | -0.79 -0.82", "O2 | -1.69 2.84 2.07 | 0.01 -0.01 -0.01 | 0.00 0.00 | -1.39 -1.39", "O3 | -2.15 0.08 1.72 | 0.03 0.01 -0.03 | 0.00 0.00 | -1.38 -1.36", "In1 | 1.95 -0.85 0.83 | 0.00 -0.02 -0.01 | 0.00 0.00 | 2.00 2.00", "O4 | 0.64 0.45 2.00 | 0.02 -0.02 0.00 | 0.01 0.01 | -1.37 -1.37", "In2 | -0.75 -1.15 -2.24 | 0.01 -0.03 -0.01 | 0.01 0.01 | 2.03 2.03", "O5 | -2.04 2.37 -0.70 | -0.02 0.03 -0.01 | 0.11 0.06 | -1.30 -1.33", "O6 | 0.77 2.87 -0.32 | -0.07 -0.08 0.08 | 0.64 0.00 | -0.94 -1.36", "O7 | 3.11 -2.34 -0.17 | 0.02 -0.01 0.01 | 0.00 0.00 | -1.30 -1.30", "O8 | 0.63 -2.78 -3.08 | 0.00 -0.02 -0.01 | 0.00 0.00 | -1.30 -1.30", "In3 | 2.15 -3.59 -1.80 | 0.00 0.01 0.01 | 0.00 0.00 | 2.00 2.00", "O9 | -1.72 -2.21 -0.66 | -0.01 -0.04 -0.01 | 0.00 0.00 | -1.31 -1.31", "O10 | 0.69 0.04 -3.41 | 0.01 0.01 0.02 | 0.00 0.00 | -1.31 -1.31", "In4 | 1.50 1.40 -1.92 | -0.07 0.05 0.12 | 0.01 0.01 | 1.98 1.97", "O11 | 0.65 5.38 -0.74 | -0.01 0.16 0.01 | 0.19 0.00 | -1.22 -1.32", "In5 | -0.72 6.46 0.71 | 0.02 0.04 -0.01 | 0.00 0.00 | 1.97 1.98"]}, "curves_in_HSE06": {"columns": "x | Q in u½Å | the cell's energy in eV above its own minimum, of Mg_In–F_i(0) | of Mg_In–F_i(-1). Brackets mark a point that the curve leaves out, as one charge's electrons are changing their state there or before it, and a dash one that wasn't obtained.", "points": ["-1.76 | -5.69 | 2.610 | –", "-1.31 | -4.24 | 1.410 | –", "-0.87 | -2.83 | 0.612 | (3.078)", "-0.45 | -1.45 | 0.156 | 1.960", "0.00 | 0.00 | 0.000 | 0.969", "0.25 | 0.81 | 0.044 | 0.555", "0.50 | 1.62 | 0.167 | 0.252", "0.75 | 2.43 | 0.342 | 0.064", "1.00 | 3.24 | (0.449) | 0.000", "1.37 | 4.44 | (0.609) | 0.151", "1.74 | 5.62 | – | 0.617", "2.09 | 6.77 | – | 1.424", "2.44 | 7.90 | – | 2.634"]}, "host_crystal": {"primitive_cell_Å": ["5.0785 5.0785 5.0785", "5.0785 -5.0785 -5.0785", "-5.0785 5.0785 -5.0785"], "supercell_matrix": [[-1, 1, 0], [-1, -1, -2], [-1, -2, -1]], "nearest_image_Å": 14.4, "means_over_directions_in_r²SCAN": {"optical_permittivity": 4.31, "static_permittivity": 10.5, "mean_longitudinal_optical_phonon_meV": 70}, "masses_of_one_band_and_valley_in_HSE06": {"electron": {"density_of_states": 0.22, "harmonic_mean": 0.22}, "hole": {"density_of_states": 5.0, "harmonic_mean": 4.4}}}, "notes_on_the_results": {"notes_with_values_in_HSE06_unless_they_name_another_method": ["The search for starts, in HSE06 or r²SCAN, met a state well under its own lowest Mg_In–F_i(0), at this charge or another, in which the host had rearranged further or another defect had formed. That state wasn't taken as a start.", "In r²SCAN the search's lowest Mg_In–F_i(0) had a net spin of 0 μB, but that method's values here are at HSE06's spin.", "The search for starts, in HSE06 or r²SCAN, met a state well under its own lowest Mg_In–F_i(-1), at this charge or another, in which the host had rearranged further or another defect had formed. That state wasn't taken as a start."]}, "run_times": ["HSE06 relaxation and search for lower electronic states in our DFT code, 3 runs (161 atoms): 35 to 41 s each on one H100.", "HSE06 in our DFT code: both charges' relaxations, the points of both curves, and the searches for lower electronic states (161 atoms): 301 s on one H100.", "HSE06 relaxation of the perfect supercell, and band edges in the primitive cell, in our DFT code (160 atoms): 18 s on one H200.", "HSE06 electron–phonon couplings with the band edges in our DFT code (161 atoms): 329 s on one H100.", "DD-r²SCAN in our DFT code: both charges' relaxations, the points of both curves, and the searches for lower electronic states (161 atoms): 499 s on one H100.", "DD-r²SCAN relaxation of the perfect supercell, and band edges in the primitive cell, in our DFT code (160 atoms): 16 s on one H100.", "HISS in our DFT code: both charges' relaxations, the points of both curves, and the searches for lower electronic states (161 atoms): 511 s on one H100.", "HISS relaxation of the perfect supercell, and band edges in the primitive cell, in our DFT code (160 atoms): 38 s on one H200.", "r²SCAN in our DFT code: both charges' relaxations, the points of both curves, and the searches for lower electronic states (161 atoms): 1,604 s on 32 vCPUs (Intel Xeon 6975P-C).", "r²SCAN relaxation of the perfect supercell, and band edges in the primitive cell, in our DFT code (160 atoms): 84 s on 32 vCPUs (Intel Xeon)."]}